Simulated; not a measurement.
{"property": "capture of carriers at a defect's level", "host": "4H-SiC", "formula": "SiC", "space_group": "P6_3mc", "defect": "P on a site of Si next to an interstitial H", "symbol": "P_Si–H_i", "level": "(+1/0)", "lies_on": "the hexagonal site of Si", "method": "Every value is calculated by DFT, and not measured, in our plane-wave PAW DFT code. Each is under its method's name: the screened hybrid HSE06; DD-r²SCAN, which is r²SCAN with a share of 1/ε∞ = 0.151 of unscreened exact exchange; the middle-range hybrid HISS; or plain r²SCAN, whose gap is too narrow. The cell has 160 sites, on r²SCAN's lattice, with a shifted 2×2×2 k-mesh and smooth cutoffs centred on 480 eV (HSE06 and HISS) and 510 eV (DD-r²SCAN and r²SCAN). Each charge's start came from a search of many sites, shapes and spins in r²SCAN and HSE06, on an earlier build. HSE06 relaxed those starts. To find two states that a downhill path joins, one charge's structure is then given the other charge and relaxed. Each method relaxed both states at those spins, and followed each along the line through the minima, with closed shells kept unpolarised. Lower electronic states were searched for at both minima's structures, and not at the other points. The points take a looser SCF tolerance than the default, which moved a test's energy by under 0.2 meV. Where the carrier leaves its orbital on the defect, the difference of the two curves is extended as a straight line. Levels have Kumagai and Oba's correction (Phys. Rev. B 89, 195205), and count from that method's own band edges. The ions beyond the cell are added, as a second vibration that a point charge displaces, to the relaxation energies, Huang–Rhys factors, light, barriers and cross-sections. Cross-sections follow Alkauskas, Yan and Van de Walle (Phys. Rev. B 90, 075202), on each method's anharmonic curves. All take HSE06's electron–phonon coupling with the bands within 26 meV of the edge, uncorrected for the cell's charge, and a point charge's Sommerfeld factor at HSE06's harmonic mean mass. That analysis is by our own code. There is no spin–orbit coupling, dispersion term, vibrational entropy or narrowing of the gap by vibrations.", "lab_check": {"result": "This kind missed most of the marks that were set before it was compared with measurements. Only its levels passed. The figures are HSE06's, mostly for Si, Ge and GaN, and no gate oxide or silicon nitride was checked.", "levels": "Passed in HSE06 and DD-r²SCAN, and missed in the other two. 55 of 57 were found, and missed by 0.13 eV on average (10% of the gap), and by up to 0.67. DD-r²SCAN's missed by 0.13, HISS's by 0.18 and r²SCAN's by 0.28. Differences within a host missed by 0.14 eV, which is 90% of their mean size, though those over 0.2 eV had the right sign in 93% of pairs. The only three in oxides (Ga₂O₃ and ZnO) were all about 0.4 eV too shallow (34 to 71% of their depth). HSE06's gaps of GaN and AlN are 8% too narrow, and the other hybrids' 5 to 16% too wide. Oxides' gaps may be further off.", "relaxation_energies": "Missed. 20 were too large by 0.17 eV on average (53% of the measured mean), as an offset and not a factor, and the other hybrids' were larger still. In GaN about 0.07 eV of that comes from how the measured ones are defined. Changes within a host were good to 28%, and those over 0.1 eV had the right sign in 96% of pairs. Ten phonon energies were 37% too low, largely as they leave out the ions beyond the cell.", "light": "Missed. All 16 energies were too low, by 0.45 eV on average (17%; DD-r²SCAN's missed by 12% and HISS's by 11%) and by up to 1.3 in ZnO, though changes over 0.2 eV within a host all had the right sign. Ten widths in GaN were within 11% on average, but their order was unreliable.", "cross_sections": "Missed badly. 30 of 44 got a value. The 16 that release under three times their relaxation energy were off by a median factor of 10, and by up to 10⁵. The other 14 were off by a median factor of about 6,000, and by up to 10¹⁰ or more, nearly all too low, as were all 7 at attractive centres.", "barriers": "Missed. The cross-sections' own had a value for only 11, which missed by 0.02 eV on average, or as much as their size. Of the 16 classical barriers on the curves, 8 were under 0.1 eV, and the rest were 0.12 to 2.3 eV. So a high barrier or a small cross-section here doesn't show that the real capture is slow."}, "known_error": "A random sample, of 69 levels of 25 defects, was repeated in HSE06 in a cell about twice as large, at one k-point. In gaps over 2 eV the levels moved by 0.3% of the gap on average, the relaxation energies by 1.5% of their mean and the barriers by 5% of theirs. In narrower gaps those were 1.3%, 7% and 27%, the last mostly in a few cases. Cross-sections typically moved under twofold, but at worst by over 10⁵ (in Ge). By the later, fuller set of those repeats, about one in nine distances between the minima, and one in seven Huang–Rhys factors, moved by 10% or more. Searching 26 crossings in all coordinates changed their barriers by about 20% of their mean, and lowered 5 by over 0.1 eV. In a small cell, VASP's HSE06 repeated 172 sums of the two relaxation energies to 0.3% of their mean in the wider gaps, and to 0.5% in the narrower. In one more it ended in another electronic state, and was 55% higher. A barrier that rests on an extended curve is rough. Searching 61 defects again, with three times the random moves, found a lower state at 7 of their 183 stable charges (4%).", "definitions": "Q is the mass-weighted distance along the straight line from the higher charge's minimum (x = 0) to the lower's (x = 1). A charge's relaxation energy is its energy at the other's structure above its own minimum. Its phonon energy is from the cell's curvature along Q about that minimum, and its Huang–Rhys factor counts the phonons in its relaxation. A barrier on the curves is the least classical energy at which the two states meet, with the carrier at its band's edge. Tunnelling or a crossing off the line can make a real activation energy far lower, and a repulsive centre's field adds to it. Marcus's is (released − λ)²/4λ, for the mean relaxation energy λ, where the two are within twofold. A capture is inverted if it releases more than the final charge's relaxation energy. Light's energies are vertical ones, between the level and that band's edge. They're given where they lie in the gap and both charges keep the carrier on the defect, and don't show that it glows. A width is at half height, for a Gaussian. It takes one vibration along the line for all those in the cell, and so is narrower than they would give wherever soft and stiff ones both take part. A cross-section is for direct capture by many phonons alone, into one final structure, and is the coefficient over √(3kT/m), with the density-of-states mass. It leaves out capture through excited or hydrogen-like states, other vibrations, Auger capture and light, so a real one can be far larger. The carrier is taken to be in its band, though many oxides trap holes by themselves. A host's atom between the sites, with an empty site beside it, has sometimes just swung aside by about 1 Å, with its bonds whole. A small v is a vacancy.", "notes_with_values_in_HSE06_unless_they_name_another_method": ["Some of these results are doubtful; see the notes after them."], "band_gap_eV": {"HSE06": 3.14, "DD-r²SCAN": 3.5, "HISS": 3.68, "r²SCAN": 2.61}, "level_above_valence_band_eV": {"HSE06": 1.39, "DD-r²SCAN": 1.59, "HISS": 1.71, "r²SCAN": 1.08}, "distance_between_the_minima_u½Å": {"HSE06": 1.16, "DD-r²SCAN": 1.19, "HISS": 1.15, "r²SCAN": 1.22}, "longest_move_of_an_atom_Å": {"HSE06": 0.18, "DD-r²SCAN": 0.19, "HISS": 0.18, "r²SCAN": 0.19}, "part_of_each_relaxation_energy_from_ions_beyond_the_cell_eV": 0.09, "states": [{"charge": 1, "net_spin_μB": 1, "structure_in_HSE06": "One P lies 0.66 Å from a 4-fold site of Si, with 1 H at 1.75 Å and 3 C at 1.77 Å. One H lies between the sites, with 1 C at 1.09 Å. Those two atoms are 1.75 Å apart.", "relaxation_energy_eV": {"HSE06": 0.54, "DD-r²SCAN": 0.58, "HISS": 0.6, "r²SCAN": 0.54}, "phonon_energy_meV": {"HSE06": 48, "DD-r²SCAN": 48, "HISS": 51, "r²SCAN": 45}, "Huang_Rhys_factor": {"HSE06": 10.0, "DD-r²SCAN": 11.0, "HISS": 11.0, "r²SCAN": 11.0}}, {"charge": 0, "net_spin_μB": 0, "structure_in_HSE06": "One P lies 0.84 Å from a 4-fold site of Si, with 3 C at 1.81 Å, 1 H at 1.90 Å and 3 Si at 2.47 Å. One H lies between the sites, with 1 C at 1.08 Å. Those two atoms are 1.90 Å apart.", "relaxation_energy_eV": {"HSE06": 0.53, "DD-r²SCAN": 0.55, "HISS": 0.58, "r²SCAN": 0.52}, "phonon_energy_meV": {"HSE06": 60, "DD-r²SCAN": 60, "HISS": 63, "r²SCAN": 57}, "Huang_Rhys_factor": {"HSE06": 8.1, "DD-r²SCAN": 8.4, "HISS": 8.4, "r²SCAN": 8.2}}], "electron_capture": {"reaction": "P_Si–H_i(+1) + e⁻ → P_Si–H_i(0)", "centre": "attractive", "energy_released_eV": {"HSE06": 1.75, "DD-r²SCAN": 1.92, "HISS": 1.97, "r²SCAN": 1.53}, "barrier_rests_on_an_extended_curve_in": "HSE06, DD-r²SCAN and HISS", "Marcus's_barrier_eV": {"HSE06": 0.68, "DD-r²SCAN": 0.81, "HISS": 0.81, "r²SCAN": 0.47}, "emitted_light_eV": {"HSE06": 1.22, "DD-r²SCAN": 1.36, "HISS": 1.4, "r²SCAN": 1.01}, "its_width_at_0_K_eV": {"HSE06": 0.4, "DD-r²SCAN": 0.4, "HISS": 0.42, "r²SCAN": 0.39}, "absorbed_light_that_frees_the_carrier_eV": {"HSE06": 2.29, "DD-r²SCAN": 2.49, "HISS": 2.57, "r²SCAN": 2.08}, "doubts_on_the_cross_section": "In HSE06 the capture releases over three times its relaxation energy, where one vibration gives far too little, and other routes usually take over. An attractive centre often captures much faster through its hydrogen-like states.", "direct_multiphonon_cross_section_at_300_K_cm²": {"HSE06": 3e-20, "DD-r²SCAN": 2.3e-21, "HISS": 2.1e-21, "r²SCAN": 7.7e-19}, "its_range_among_the_hybrids_in_decades": 1.2, "in_HSE06": {"coupling_eV_per_u½Å": 0.025, "coupling_taken_at": "P_Si–H_i(0)", "Sommerfeld_factor_at_300_K": 9.5, "coefficient_at_300_K_cm³_per_s": 6e-13, "cross_section_cm²": {"150 K": 2.1e-20, "450 K": 7.7e-20}, "its_activation_energy_near_300_K_eV": 0.04}}, "hole_capture": {"reaction": "P_Si–H_i(0) + h⁺ → P_Si–H_i(+1)", "centre": "neutral", "energy_released_eV": {"HSE06": 1.39, "DD-r²SCAN": 1.59, "HISS": 1.71, "r²SCAN": 1.08}, "Marcus's_barrier_eV": {"HSE06": 0.34, "DD-r²SCAN": 0.46, "HISS": 0.53, "r²SCAN": 0.14}, "emitted_light_eV": {"HSE06": 0.85, "DD-r²SCAN": 1.01, "HISS": 1.11, "r²SCAN": 0.53}, "its_width_at_0_K_eV": {"HSE06": 0.45, "DD-r²SCAN": 0.46, "HISS": 0.48}, "absorbed_light_that_frees_the_carrier_eV": {"HSE06": 1.92, "DD-r²SCAN": 2.14, "HISS": 2.28, "r²SCAN": 1.59}, "doubts_on_the_cross_section": "The coupling along the line is very weak, as it is where symmetry forbids it, so other vibrations, or a band just past the edge, may carry the capture.", "direct_multiphonon_cross_section_at_300_K_cm²": {"HSE06": 8.1e-21, "DD-r²SCAN": 1.4e-21, "HISS": 5.2e-22, "r²SCAN": 2.4e-19}, "its_range_among_the_hybrids_in_decades": 1.2, "in_HSE06": {"coupling_eV_per_u½Å": 0.0008, "coupling_taken_at": "P_Si–H_i(+1)", "Sommerfeld_factor_at_300_K": 1.0, "coefficient_at_300_K_cm³_per_s": 7.4e-14, "cross_section_cm²": {"150 K": 7.6e-21, "450 K": 1.2e-20}, "its_activation_energy_near_300_K_eV": 0.02}}, "agreement_between_methods": {"the_level_lies": {"in the gap's lower half": "HSE06, DD-r²SCAN, HISS and r²SCAN"}, "the_lower_barrier_on_the_curves_is": {"the hole's": "HSE06, DD-r²SCAN, HISS and r²SCAN"}, "the_electron's_capture_is": {"inverted": "HSE06, DD-r²SCAN, HISS and r²SCAN"}, "the_hole's_capture_is": {"inverted": "HSE06, DD-r²SCAN, HISS and r²SCAN"}, "range_of_λ_among_the_hybrids_as_percent_of_its_mean": 9}, "atoms_in_HSE06": {"orbital_that_takes_the_carrier": "By Löwdin's projections at x = 0.5 and one k-point, which can make like atoms differ, it has 45% on P1 (mostly p), and 4% on the half of the atoms that is furthest from the defect.", "bonds_and_near_distances_that_change_most_Å_from_+1_to_0": ["Si4–P1 2.645 → 2.470", "Si5–P1 2.646 → 2.471", "Si6–P1 2.647 → 2.473", "C2–P1 1.774 → 1.809", "C3–P1 1.775 → 1.809", "C4–P1 1.775 → 1.809"], "columns": "atom | place at x = 0, in Å from the defect's middle | move to x = 1, in Å | moments at x = 0 and 1, in μB | Bader charges likewise", "nearest_atoms": ["H1 | 0.00 0.00 0.87 | 0.00 0.00 -0.03 | 0.01 0.00 | -0.07 -0.01", "P1 | 0.00 0.00 -0.87 | 0.00 0.00 -0.18 | 0.35 0.00 | 1.93 1.39", "C1 | 0.00 0.00 1.96 | 0.00 0.00 -0.03 | 0.05 0.00 | -2.12 -2.19", "C2 | 1.53 0.89 -0.89 | 0.02 0.01 0.02 | 0.05 0.00 | -2.58 -2.61", "C3 | 0.00 -1.77 -0.89 | 0.00 -0.03 0.02 | 0.05 0.00 | -2.58 -2.61", "C4 | -1.54 0.89 -0.90 | -0.02 0.01 0.02 | 0.05 0.00 | -2.58 -2.61", "Si1 | 1.57 0.91 2.38 | -0.01 -0.01 -0.01 | 0.01 0.00 | 2.88 2.88", "Si2 | 0.00 -1.81 2.38 | 0.00 0.01 -0.01 | 0.01 0.00 | 2.88 2.88", "Si3 | -1.57 0.90 2.38 | 0.01 -0.01 -0.01 | 0.01 0.00 | 2.88 2.88", "Si4 | 1.55 0.90 -2.82 | -0.03 -0.02 0.03 | 0.05 0.00 | 2.86 2.86", "Si5 | 0.00 -1.79 -2.82 | 0.00 0.03 0.03 | 0.05 0.00 | 2.86 2.86", "Si6 | -1.56 0.90 -2.82 | 0.03 -0.01 0.03 | 0.05 0.00 | 2.86 2.86"]}, "curves_in_HSE06": {"columns": "x | Q in u½Å | the cell's energy in eV above its own minimum, of P_Si–H_i(+1) | of P_Si–H_i(0). Brackets mark a point that the curve leaves out, as one charge's electrons are changing their state there or before it, and a dash one that wasn't obtained.", "points": ["-2.68 | -3.10 | 2.653 | –", "-2.16 | -2.50 | 1.526 | (3.023)", "-0.59 | -0.68 | 0.109 | 0.935", "0.00 | 0.00 | 0.000 | 0.439", "0.25 | 0.29 | 0.024 | 0.266", "0.50 | 0.58 | 0.103 | 0.127", "0.75 | 0.87 | 0.245 | 0.034", "1.00 | 1.16 | 0.455 | 0.000", "1.52 | 1.75 | 1.128 | 0.170", "1.95 | 2.26 | 1.964 | 0.623", "2.40 | 2.78 | (3.061) | 1.413", "2.86 | 3.31 | (4.248) | 2.607"]}, "host_crystal": {"primitive_cell_Å": ["3.0779 0.0000 0.0000", "-1.5390 2.6655 0.0000", "0.0000 0.0000 10.0772"], "supercell_matrix": [[0, 4, 0], [2, -1, -1], [-5, -2, 0]], "nearest_image_Å": 12.3, "means_over_directions_in_r²SCAN": {"optical_permittivity": 6.64, "static_permittivity": 10.0, "mean_longitudinal_optical_phonon_meV": 121}, "masses_of_one_band_and_valley_in_HSE06": {"electron": {"density_of_states": 0.35, "harmonic_mean": 0.34}, "hole": {"density_of_states": 1.6, "harmonic_mean": 0.68}}}, "notes_on_the_results": {"notes_with_values_in_HSE06_unless_they_name_another_method": ["P_Si–H_i(+1) is never the lowest charge (a negative U), by at least 0.48 eV: +2 and 0 are equal at 1.35 eV from the valence band's edge, though their lowest states and its own aren't all on one kind of site.", "This P_Si–H_i(0) lies 0.52 eV above the lowest that was found at that charge, and so is metastable. The level between the two charges' lowest states is at 0.88 eV from the valence band's edge."]}, "run_times": ["HSE06 relaxation and search for lower electronic states in our DFT code, 4 runs (161 atoms): 23 to 29 s each on one H100.", "HSE06 in our DFT code: both charges' relaxations, the points of both curves, and the searches for lower electronic states (161 atoms): 199 s on one H100.", "HSE06 relaxation of the perfect supercell, and band edges in the primitive cell, in our DFT code (160 atoms): 14 s on one H200.", "HSE06 electron–phonon couplings with the band edges in our DFT code (161 atoms): 146 s on one H100.", "DD-r²SCAN in our DFT code: both charges' relaxations, the points of both curves, and the searches for lower electronic states (161 atoms): 259 s on one H100.", "DD-r²SCAN relaxation of the perfect supercell, and band edges in the primitive cell, in our DFT code (160 atoms): 15 s on one H200.", "HISS in our DFT code: both charges' relaxations, the points of both curves, and the searches for lower electronic states (161 atoms): 241 s on one H100.", "HISS relaxation of the perfect supercell, and band edges in the primitive cell, in our DFT code (160 atoms): 38 s on one H200.", "r²SCAN in our DFT code: both charges' relaxations, the points of both curves, and the searches for lower electronic states (161 atoms): 1,537 s on 32 vCPUs (AMD EPYC 9755).", "r²SCAN relaxation of the perfect supercell, and band edges in the primitive cell, in our DFT code (160 atoms): 17 s on 32 vCPUs (AMD EPYC)."]}